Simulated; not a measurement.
{"formula": "AgC3O5N5", "space_group": "P2_1/c", "property": "point defect", "of": {"defect": "interstitial H"}, "method": {"name": "r²SCAN supercell at one k-point, searched from several starting structures in PBEsol, corrected for its size, and set against HSE06's band edges", "program": "VASP 6.6.1, with our DFT code for the band edges and the permittivity, and pydefect 0.10.1 for the correction"}, "notes": ["Charges from +1 to −1 were calculated, in a supercell of 112 atoms whose images lie 10.2 Å apart. There, at one mean-value k-point, away from Γ, VASP relaxed 17 defect structures with PBEsol, and then, with r²SCAN, the best at each charge that the defect held. A relaxation stops, often at its first step in the second functional, once it is predicted to gain under 4 meV more in the first or 8 meV in the second, and that gain is counted. One that runs out of steps may have up to 50 meV left. The size correction (after Kumagai and Oba) uses a static permittivity of 4.0 to 5.4 by axis.", "Only its likeliest places were calculated, so a lower one may have been missed. Only the nearest neighbours are listed, so longer bonds may be left out.", "The remaining notes are on the crystal's structure and ground state.", "r²SCAN puts Cu's and Ag's filled d levels too high, so such a compound's gap is typically 0.8 to 1.5 eV too narrow, and can close."], "caution": "Some of these results are doubtful; see the notes after them.", "structure": {"cell": {"a": 10.09, "b": 5.091, "c": 14.322, "beta": 103.53}, "sites": [["Ag", "4e", 0.1285, 0.1582, 0.1314], ["C", "4e", 0.2149, 0.5266, 0.3564], ["C", "4e", 0.3201, 0.1505, 0.8413], ["C", "4e", 0.4531, 0.2052, 0.9017], ["O", "4e", 0.0546, 0.66, 0.7954], ["O", "4e", 0.0969, 0.6635, 0.4681], ["O", "4e", 0.1786, 0.6768, 0.2042], ["O", "4e", 0.2292, 0.1791, 0.9966], ["O", "4e", 0.4241, 0.0526, 0.2781], ["N", "4e", 0.1456, 0.6885, 0.2831], ["N", "4e", 0.1771, -0.008, 0.9428], ["N", "4e", 0.3056, 0.1994, 0.2656], ["N", "4e", 0.4714, 0.5977, 0.5139], ["N", "4e", 0.4882, 0.6112, 0.1387]], "relaxed_in": "r²SCAN", "starting_structure": "a measured one from the Crystallography Open Database"}, "values": {"stable_charges": null, "transition_levels": null, "formation_energy_with_fermi_level_at_valence_band_top_eV": null, "formation_energy_with_fermi_level_in_mid_gap_eV": null}, "ground_state": {"method": "r²SCAN", "program": "our DFT code", "energy_above_hull_meV_per_atom": 906, "magnetic_order": "none"}, "notes_on_the_results": {"notes": ["The band edges are HSE06's, by our DFT code, 2.7 eV apart. Aligned by the mean electrostatic potential, HSE06's valence-band top lies 0.76 eV below r²SCAN's, and its conduction-band bottom 0.48 eV above r²SCAN's, whose gap is 1.46 eV with the supercell's settings. Unless it is said below, a deep level stays put while those edges move, so its depth changes by that edge's shift.", "The defect's levels aren't settled, since at a charge of +1 and −1 a run didn't finish or didn't settle.", "The study goes on without counting those runs of the defect, so none of the numbers below is settled. As the Fermi level rises through the gap, the defect's charge goes from +1 to 0. (+1/0) lies 1.11 eV above the valence-band top and 1.59 eV below the conduction-band bottom.", "At a charge of +1, it has 1 O at 0.99 Å. At a charge of 0, with one unpaired electron and 62% of the atoms' spin on three N, it has 1 N at 1.04 Å.", "Formation energy, not settled: 0.27 eV with the Fermi level in mid-gap (−0.83 eV at the valence-band top and 0.27 eV at the conduction-band bottom), under the conditions of growth that favour the defect most, with a chemical potential, counted from the element at 0 K, of −0.71 eV for H, in equilibrium with H₂ gas at 1000 K and 1 bar. Steam and other gaseous compounds are counted only as solids at 0 K, so in a crystal that hydrogen reduces easily the true energy is higher. Where the energy is below zero, the defect would form until it had moved the Fermi level. From H₂ gas at 1000 K and 1 bar, whatever else that would form, H⁺ costs −0.83 eV with the Fermi level at the valence-band top.", "At a charge of +1 the defect can capture an electron from the conduction-band bottom, which frees 1.59 eV. Its luminescence isn't settled, since with the atoms held the charge of 0 didn't stay on the defect, so these numbers are only for information. The atoms then rearrange, by 10.7 amu^½ Å in mass-weighted distance, and give 0.91 eV to phonons, so the emission peaks at 0.67 eV. Of that relaxation, 0.10 eV is the correction for the cell's size, mostly for the ions' polarisation beyond it. The motion and its forces are only those within the cell. An atom moves by 1.5 Å or more, so that distance is too long if a like site lies nearer. By the forces that set off that motion, the phonons' mean energy is 41 meV, and so the Huang–Rhys factor is 22. That makes the band 0.45 eV wide at half its height in the cold, and 0.56 eV at 300 K. The two states' parabolas cross 0.12 eV up, which is the classical barrier to capture without light. Any error in HSE06's gap passes into these energies.", "At a charge of +1 and −1 at least one starting structure didn't settle, or rearranged the whole cell, and is left out."], "on_the_method": {"known_error": "This sort of defect wasn't checked systematically, but donors' levels deeper than 0.1 eV were 0.4 eV from measured ones on average, and anion vacancies' 0.6 eV; formation energies were 0.5 eV off for Schottky and Frenkel pairs, nearly all in halides, and a like calculation of neutral oxygen vacancies was 0.8 eV off."}}, "run_times": {"this_property": ["Our DFT code, r²SCAN single point (56 atoms, 18 k-points): 10 s on 16 vCPUs (AMD EPYC).", "Our DFT code, HSE06 single point with band energies (56 atoms, 18 k-points, bands at 4 k-points): 7.4 min on 32 vCPUs (AMD EPYC).", "Our DFT code, r²SCAN single point with band energies (56 atoms, 30 k-points, bands at 4 k-points): 18 s on 16 vCPUs (AMD EPYC).", "Our DFT code, r²SCAN DFPT Γ-point phonons, permittivity and Born charges with their ground state (56 atoms, 36 k-points, further k-points of its own for the field's response): 6.7 min on 16 vCPUs (AMD EPYC).", "pydefect, finite-size charge corrections, 17 runs: 2 to 4 s each on 4 vCPUs, summing to 42 s.", "Its runs, timed or not, include those on the perfect crystal, and any on an element, but not those behind its hull of competing phases."]}}